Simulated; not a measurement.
{"formula": "ZnSnO3", "space_group": "R3c", "property": "elastic stiffness", "method": {"name": "r²SCAN, from the stresses under strains of about 1% with the atoms relaxed, at 0 K", "program": "our DFT code", "known_error": "In our tests of r²SCAN on semiconductors and insulators without moments, the bulk modulus was typically 6% from the measured one (167 crystals), and the shear modulus 4%, mostly too high (57)."}, "notes": ["The constants are the independent ones, in Voigt's notation, with x along a and y in the plane of a and b.", "The first three moduli are a polycrystal's, as Hill's means of Reuss's and Voigt's bounds, and they give the sound speeds and the Debye temperature. The hydrostatic bulk modulus is a single crystal's, in the limit of zero pressure. The minimum conductivity is Cahill's estimate of what vibrations alone would carry in the same solid fully disordered, at high temperature, and isn't the crystal's.", "An elastically stable crystal can still have unstable vibrations.", "The values leave out spin–orbit coupling.", "The remaining notes are on the crystal's structure and ground state.", "The gap of an oxide of Zn, Cd, In or tetravalent Sn in r²SCAN is often half the real one."], "caution": "The crystal's structure or ground state is in some doubt; see the notes after the results.", "values": {"bulk_modulus_GPa": 195, "shear_modulus_GPa": 84.2, "young_modulus_GPa": 221, "poisson_ratio": 0.31, "elastically_stable": true, "elastic_constants_GPa": {"C11": 335, "C12": 157, "C13": 128, "C33": 272, "C44": 78.5, "C14": 0.9}, "density_g_per_cm3": 6.86, "hydrostatic_bulk_modulus_GPa": 193, "bulk_modulus_bounds_GPa": [193, 196], "shear_modulus_bounds_GPa": [83.8, 84.5], "universal_anisotropy_index": 0.06, "bulk_over_shear_modulus": 2.31, "young_moduli_along_x_y_z_GPa": [241, 241, 205], "linear_compressibilities_along_x_y_z_per_TPa": [1.43, 1.43, 2.33], "longitudinal_sound_speed_km_per_s": 6.69, "transverse_sound_speed_km_per_s": 3.5, "mean_sound_speed_km_per_s": 3.92, "debye_temperature_K": 521, "minimum_lattice_thermal_conductivity_W_per_m_K": 1.5}, "structure": {"cell": {"a": 5.27, "c": 14.021}, "sites": [["Zn", "6a", 0, 0, 0], ["Sn", "6a", 0, 0, 0.2179], ["O", "18b", 0.0358, 0.3569, 0.2876]], "relaxed_in": "r²SCAN", "starting_structure": "a calculated one from the Materials Project"}, "ground_state": {"method": "r²SCAN", "program": "our DFT code", "energy_above_hull_meV_per_atom": 32, "magnetic_order": "none"}, "notes_on_the_results": {"notes": ["The remaining notes are on the crystal's structure and ground state.", "Only estimates put some other structures of this formula higher, so one may still be lower. They rest partly on a stored DFT result in VASP's r²SCAN+rVV10, shifted by a fit to the scale of our DFT code's r²SCAN, and partly on a structure that a learned potential relaxed, and DFT didn't."]}, "run_times": {"this_property": ["Our DFT code, r²SCAN relaxation in a fixed cell for the elastic constants, 3 runs (10 atoms, 196 k-points): from 39 s (4 steps) to 58 s (6 steps) on 4 vCPUs, summing to 2.4 min.", "Our DFT code, r²SCAN relaxation in a fixed cell for the elastic constants (10 atoms, 196 k-points, 6 steps): 8 s on one H100 GPU.", "Together these used 9.7 vCPU-minutes and 8 s of an H100."]}}